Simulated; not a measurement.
{"formula": "KSbBr4", "space_group": "C2/c", "property": "refractive index and optical absorption", "method": {"name": "r²SCAN+rVV10 by independent particles, moved to HSE06's gap, without excitons, local fields, phonons or spin–orbit coupling", "program": "dft", "known_error": "In our tests on 54 crystals with direct gaps over 1.2 eV, it missed the refractive index measured below the gap by 3% on average, while Abbe numbers were about a quarter too high, and absorption near the edge was often only half the measured."}, "notes": ["The onsets share the error of HSE06's gap. In our tests on 31 oxides and halides of Zn, Cd, Ga, In, Ge, Sn or Sb, HSE06's gap was nearly always narrower than the measured one, by 0.55 eV on average.", "Coordinates of k are in the reciprocal axes of the conventional cell.", "The remaining notes are on the crystal's structure and ground state.", "The gap of a halide in r²SCAN+rVV10 is typically 25 to 35% too narrow, by our tests.", "With spin–orbit coupling a gap in r²SCAN+rVV10 is usually too narrow, so it needn't be nearer the real one than the gap without."], "caution": "Some of these results are doubtful; see the notes after them.", "values": {"refractive_index_at_long_wavelengths": 2.04, "electronic_permittivity": 4.16, "refractive_index_at_589_nm": 2.16, "refractive_index_at_589_nm_by_polarisation": {"at 5° from a": 2.14, "along b": 2.16, "nearly perpendicular to the ab plane": 2.19}, "birefringence_at_long_wavelengths": 0.042, "birefringence_at_589_nm": 0.055, "abbe_number": 11, "onset_of_direct_absorption_at_1_per_μm_eV": 3.61, "onset_above_band_gap_eV": 0.0, "onset_of_direct_absorption_at_10_per_μm_eV": 3.66, "direct_absorption_at_589_nm_per_μm": 0, "efficiency_of_an_ideal_solar_cell_0.5_μm_thick_by_direct_absorption_percent": 0.9}, "structure": {"cell": {"a": 8.126, "b": 18.228, "c": 6.774, "beta": 116.51}, "sites": [["K", "4e", 0, 0.1863, 0.25], ["Sb", "4e", 0, 0.4314, 0.25], ["Br", "8f", 0.2249, 0.3297, 0.2143], ["Br", "8f", 0.2254, 0.4456, 0.706]], "relaxed_in": "r²SCAN+rVV10", "starting_structure": "a calculated one from the Alexandria database"}, "ground_state": {"method": "r²SCAN+rVV10", "program": "dft", "energy_above_hull_meV_per_atom": 47, "magnetic_order": "none"}, "notes_on_the_results": {"notes": ["Every transition is moved up by 0.45 eV, which makes the least direct gap 3.61 eV, as in HSE06. That is also its band gap.", "The transition across r²SCAN+rVV10's least direct gap, at a point near k = (0.36, 0.97, 0.06), is allowed: its Kane energy 2|p|²/m is 1.01 eV, as a mean over polarisations.", "The polarisations' onsets lie close together: their spread, from where one reaches 1 per μm to where all do, is 0.03 eV.", "Up to 11 eV, the mean ε₂, smoothed by 0.1 eV, has peaks of 6.9 at 4.0 eV, 5.2 at 4.8 eV and 9.0 at 5.7 eV.", "Spin–orbit coupling, which is left out, narrows the least direct gap by 0.24 eV, and may move the onsets by as much."]}, "run_times": {"this_property": ["HSE06 single point with band energies (12 atoms, 12 k-points, bands at 7 k-points): 11 s on 16 vCPUs (AMD EPYC).", "r²SCAN+rVV10 single point with independent-particle optics (12 atoms, 40 k-points, 128 bands, k·p interpolation between the k-points): 51 s on 4 vCPUs (AMD EPYC).", "r²SCAN+rVV10 single point with independent-particle optics (12 atoms, 40 k-points, 1 k-point for the optics, 31 empty bands): 41 s on 4 vCPUs (AMD EPYC).", "Together these used 9.1 vCPU-minutes."]}}